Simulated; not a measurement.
{"film": "hydrogenated amorphous silicon nitride (SiN:H) with 20% H", "gas": "H₂", "bond": "Si–N", "reaction": "Si–N + H₂ → Si–H + H–N", "method": "Plane-wave PAW DFT in VASP 6.6.1, at Γ, in fixed periodic cells with one molecule and no spin. The learned potential PET-MAD, with D3(BJ), proposed paths from each bond's roomiest sides, chose the bonds that DFT repeats, and chose the optimiser's steps. r²SCAN+rVV10 converged every minimum and saddle on its own forces at 400 eV, and relaxed down both sides of each saddle. Vibrations, and the energies that an outcome or a doubt quotes, are also at those settings. The other energies are single points at those structures, at 600 eV and with harder PAW datasets for most non-metals, in r²SCAN+rVV10, r²SCAN, rev-vdW-DF2 and PBE0-D3(BJ), of which the last three may prefer other structures. The top and the products were also tried as a triplet and with opposed spins, in r²SCAN+rVV10.", "cells": "The film is modelled by 5 periodic cells, with no surface, which were chosen from 12 for a low energy and a wide gap. Each was built from chosen groups, with no dangling bond, by Wooten, Winer and Weaire's bond switching on our own rough springs, at a chosen 2.5 g/cm³, so its chemistry is assumed, and a deposited film has more defects. The learned potential PET-MAD-S 1.6 then relaxed each, with or without a brief anneal, and kept whichever of 40 or more local disturbances lowered it, and r²SCAN+rVV10 relaxed it to zero stress. Relaxing them left one twofold N, in the fourth. This record uses 3 of them, with their atoms relaxed again in VASP.", "atoms_in_a_cell": {"Si": 44, "N": 62, "H": 26}, "check_against_measurements": "These reactions missed our check against the literature, which is thin, and covers only H₂O and H₂ at Si–O, Ge–O, Si–Si and Si–N. With zero-point energies, r²SCAN+rVV10's lowest energies of reaction were 0.5 to 1.6 eV under four measured enthalpies, in silica, a sodium silicate and amorphous silicon, with one sign right. That mean error of 1.1 eV, or 530% of their size, misses both our first mark of 35% and the looser 0.3 eV that replaced it. Looking afterwards, we found each measured value between our lowest and typical ones, so these quickly made cells' most strained bonds are probably weaker than those that such measurements see. Only two of three measured orders were right, as H₂ came out harder to free from silicon than from its nitride. Two barriers met their mark of 25% on average, which says little: H₂'s release from silicon was 36% too high, and SiO₂'s typical barrier for H₂O matched a value that a model only extrapolates from the growth of cracks.", "known_errors": "In 14 such reactions of small molecules, all four functionals put the top too low against CCSD(T), by 0.16 to 0.23 eV on average (12 to 18%). So their agreement doesn't bound the error, and a rate may be 10³ to 10⁴ times too high at 25 °C, though tunnelling would raise the true one. Their energies of reaction were 0.03 to 0.05 eV off (4 to 8%). At 26 bonds in films, none of them a sulphide or selenide, our second DFT code agreed in r²SCAN+rVV10 to about 0.01 eV (1 to 2%). So did a 2×2×2 mesh, but for In₂O₃ and silicon's Si–Si, where it was 0.05 to 0.08 eV higher (3 to 13%). The search can miss the molecule's lowest pose near a bond, which leaves a barrier too low. The rest is by the learned potential. In a cell twice as wide, tops moved by 0.05 eV on average (3%) and products by 0.08 eV (13%), mostly down. The choice of random bonds leaves a typical value unsure by about 0.2 eV (11% of a top, and 27% of an energy of reaction), and a lowest value depends on these cells' few most strained bonds. In eight cases of silicon's compounds with no metal, a search with twice the effort moved no lowest or median top or energy of reaction by over 0.07 eV (7% of their mean size).", "definitions": "The molecule H–Y splits across one of the film's bonds M–X, to give M–Y and X–H. Here M is Si, X is N, and Y is the molecule's other H. Energies over the free gas include the strain of making room in a cell of fixed volume, which a surface would spare, and which can outweigh the bonds' own energies in a dense film or for a large molecule. The molecule reacts alone, inside the film. A second molecule, a surface, a charge or a radical can lower the barrier greatly. Other reactions, as where H goes to an atom that isn't bonded to M, weren't searched, and may be easier or end lower. These products too may lie lower once they have moved further apart. The top is the path's highest saddle, and the barrier counts from the lowest minimum found before it, which is usually the intact molecule near the bond or bound to M. Its way through the film to that minimum isn't included, and may be the slower step. The potential also proposed other forms of the molecule and of the products near the path's two ends, and the ways between those and the path weren't followed. The energy of reaction is that of the products' lowest form found. Where the film relaxed lower once the gas was taken away, energies count from that. Rates are for one bond, by harmonic transition-state theory, with no tunnelling or back reaction. Only the molecule, M, X and X's own H vibrate, none more softly than 60 cm⁻¹. A prefactor goes with the barrier as given, and so holds the zero-point term. The rate at 1 bar is the rate once there times the chance that a molecule is there, in equilibrium with an ideal gas, and free energies have each gas at 1 bar. The film needn't last at these temperatures.", "search": "The cells have 504 such bonds. The potential searched 24 at random, and 24 more whose tops or products were their cell's lowest in a quicker look at the rest. At the random ones it found a saddle at 20, products that didn't last at 3 and no path at 1. Those counts aren't DFT's.", "summary_eV": {"the lowest top over the free gas": {"r²SCAN+rVV10": 1.22, "r²SCAN": 1.33, "rev-vdW-DF2": 1.29, "PBE0-D3(BJ)": 1.1, "note": "M and X stay bonded."}, "the barrier at the bond with the lowest top": {"r²SCAN+rVV10": 1.17, "r²SCAN": 1.16, "rev-vdW-DF2": 1.19, "PBE0-D3(BJ)": 1.11, "note": "M and X stay bonded."}, "the lowest energy of reaction": {"r²SCAN+rVV10": -0.69, "r²SCAN": -0.6, "rev-vdW-DF2": -0.53, "PBE0-D3(BJ)": -0.91}, "a typical top over the free gas": {"r²SCAN+rVV10": 2.51, "r²SCAN": 2.61, "rev-vdW-DF2": 2.52, "PBE0-D3(BJ)": 2.36, "note": "It's over 3 bonds. M and X stay bonded at 2 of them."}, "a typical barrier": {"r²SCAN+rVV10": 2.32, "r²SCAN": 2.32, "rev-vdW-DF2": 2.29, "PBE0-D3(BJ)": 2.25, "note": "It's over 3 bonds. M and X stay bonded at 2 of them."}, "a typical energy of reaction": {"r²SCAN+rVV10": 1.69, "r²SCAN": 1.79, "rev-vdW-DF2": 1.75, "PBE0-D3(BJ)": 1.46, "note": "It's over 3 bonds. M and X stay bonded at 2 of them."}}, "methods_agree_on": {"the sign of the lowest energy of reaction": true, "the sign of a typical energy of reaction": true, "the order of the bonds' tops": true, "the order of their energies of reaction": true}, "bonds": [{"cell": 1, "atoms_M_and_X": [25, 80], "chosen_for": "being typical", "outcome": "The path has 2 saddles. The barrier counts from another minimum of the molecule's, which lies 0.46 eV under the path's start. M and X stay bonded in the products.", "over_the_free_gas_and_the_bare_film_eV": {"before the top": {"r²SCAN+rVV10": 0.4, "r²SCAN": 0.51, "rev-vdW-DF2": 0.44, "PBE0-D3(BJ)": 0.3}, "top": {"r²SCAN+rVV10": 2.44, "r²SCAN": 2.55, "rev-vdW-DF2": 2.41, "PBE0-D3(BJ)": 2.27}, "products": {"r²SCAN+rVV10": 1.79, "r²SCAN": 1.91, "rev-vdW-DF2": 1.73, "PBE0-D3(BJ)": 1.62}}, "barrier_eV": {"r²SCAN+rVV10": 2.04, "r²SCAN": 2.04, "rev-vdW-DF2": 1.97, "PBE0-D3(BJ)": 1.97}, "r²SCAN+rVV10": {"zero-point_energies_to_add_eV": {"before the top": 0.14, "top": 0.17, "products": 0.29}, "top's_imaginary_wavenumber_with_the_rest_of_the_film_held_per_cm": 451, "each_step's_start,_saddle_and_end_over_the_path's_start,_at_the_search's_settings,_eV": [[0.0, 1.57, 1.34], [1.34, 1.4, 0.93]], "bare_film": {"M's_neighbours_Å": "N 1.71, N 1.74, N 1.75, N 1.78", "X's_neighbours_Å": "Si 1.71, Si 1.72, Si 1.73", "angles_at_X_from_M_degrees": [111, 131], "distances_Å": {"M–X": 1.71}, "Bader_charges": {"M": 3.09, "X": -2.32}, "gap_at_Γ_eV": {"r²SCAN+rVV10": 4.2, "PBE0-D3(BJ)": 6.01}}, "before the top": {"distances_Å": {"M–X": 1.71, "M–Y": 4.54, "Y–H": 0.74, "X–H": 5.75}, "Bader_charges": {"M": 3.09, "X": -2.32, "Y": 0.01, "H": -0.04}, "Y's_neighbours_Å": "H 0.74", "gap_at_Γ_eV": {"r²SCAN+rVV10": 4.22, "PBE0-D3(BJ)": 6.03}}, "top": {"distances_Å": {"M–X": 1.81, "M–Y": 2.43, "Y–H": 1.18, "X–H": 1.16}, "Bader_charges": {"M": 3.07, "X": -2.14, "Y": -0.61, "H": 0.4}, "other_bonds_changed": {"made": {"Si–H(Y)": 1}}, "gap_at_Γ_eV": {"r²SCAN+rVV10": 3.94, "PBE0-D3(BJ)": 5.69}}, "products": {"distances_Å": {"M–X": 1.93, "M–Y": 1.5, "Y–H": 2.26, "X–H": 1.04}, "Bader_charges": {"M": 2.98, "X": -2.06, "Y": -0.68, "H": 0.46}, "Y's_neighbours_Å": "Si 1.50", "gap_at_Γ_eV": {"r²SCAN+rVV10": 4.06, "PBE0-D3(BJ)": 5.81}}, "atoms_about_M_at_the_top_Å": "Si(M) 0.00 0.00 0.00; N -0.18 -0.28 -1.69; N -1.04 -1.11 0.82; N 1.64 0.58 0.34; N(X) -0.67 1.62 0.46; H(H) -0.04 1.41 1.41; H -1.15 -0.17 -1.99; H(Y) 0.37 0.73 2.28; Si -0.13 -2.57 1.01; N 1.51 -2.31 0.36; Si 2.30 1.16 -1.11; Si -0.22 2.79 -0.81; Si -2.72 -0.55 1.08; Si 2.00 1.05 2.06; Si -2.01 2.13 1.59; N -2.41 0.67 2.38; N -1.68 2.50 -1.73; N 2.30 -0.59 2.65; Si -3.15 1.91 -0.95; N 1.45 2.61 2.72; N -3.22 2.71 0.57; N -1.20 3.31 2.49; N -0.36 4.34 -0.08; Si -0.03 2.65 3.61; H 2.57 -0.70 3.63; Si -1.93 0.34 4.06; N -0.63 1.32 4.52", "rates": {"25 °C": {"log10_prefactor_per_s": 11.8, "log10_rate_once_there_per_s": -22.6, "log10_rate_at_1_bar_per_s": -36.6, "its_range_over_the_methods": [-38.5, -33.9], "free_energy_of_reaction_eV": 2.39}, "400 °C": {"log10_prefactor_per_s": 11.8, "log10_rate_once_there_per_s": -3.4, "log10_rate_at_1_bar_per_s": -12.8, "its_range_over_the_methods": [-13.6, -11.6], "free_energy_of_reaction_eV": 2.9}, "900 °C": {"log10_prefactor_per_s": 11.7, "log10_rate_once_there_per_s": 2.9, "log10_rate_at_1_bar_per_s": -4.8, "its_range_over_the_methods": [-5.2, -4.1], "free_energy_of_reaction_eV": 3.6}}}}, {"cell": 1, "atoms_M_and_X": [38, 50], "chosen_for": "being typical", "outcome": "The path has one saddle. The products' lowest form is 0.36 eV under the path's own end. M and X stay bonded in the products.", "over_the_free_gas_and_the_bare_film_eV": {"before the top": {"r²SCAN+rVV10": 0.09, "r²SCAN": 0.2, "rev-vdW-DF2": 0.13, "PBE0-D3(BJ)": 0.03}, "top": {"r²SCAN+rVV10": 2.62, "r²SCAN": 2.73, "rev-vdW-DF2": 2.61, "PBE0-D3(BJ)": 2.47}, "products": {"r²SCAN+rVV10": 2.0, "r²SCAN": 2.11, "rev-vdW-DF2": 1.97, "PBE0-D3(BJ)": 1.8}}, "barrier_eV": {"r²SCAN+rVV10": 2.53, "r²SCAN": 2.53, "rev-vdW-DF2": 2.48, "PBE0-D3(BJ)": 2.44}, "r²SCAN+rVV10": {"zero-point_energies_to_add_eV": {"before the top": 0.13, "top": 0.16, "products": 0.3}, "top's_imaginary_wavenumber_with_the_rest_of_the_film_held_per_cm": 1021, "bare_film": {"M's_neighbours_Å": "N 1.71, N 1.73, N 1.74, N 1.76", "X's_neighbours_Å": "Si 1.71, Si 1.73, Si 1.73", "angles_at_X_from_M_degrees": [117, 126], "distances_Å": {"M–X": 1.71}, "Bader_charges": {"M": 3.1, "X": -2.33}, "gap_at_Γ_eV": {"r²SCAN+rVV10": 4.2, "PBE0-D3(BJ)": 6.01}}, "before the top": {"distances_Å": {"M–X": 1.72, "M–Y": 4.27, "Y–H": 0.75, "X–H": 3.75}, "Bader_charges": {"M": 3.1, "X": -2.33, "Y": -0.04, "H": 0.01}, "Y's_neighbours_Å": "H 0.75", "gap_at_Γ_eV": {"r²SCAN+rVV10": 4.23, "PBE0-D3(BJ)": 6.04}}, "top": {"distances_Å": {"M–X": 1.84, "M–Y": 1.66, "Y–H": 1.17, "X–H": 1.18}, "Bader_charges": {"M": 3.08, "X": -2.15, "Y": -0.6, "H": 0.41}, "gap_at_Γ_eV": {"r²SCAN+rVV10": 3.84, "PBE0-D3(BJ)": 5.55}}, "products": {"distances_Å": {"M–X": 1.88, "M–Y": 1.5, "Y–H": 3.15, "X–H": 1.04}, "Bader_charges": {"M": 3.04, "X": -2.05, "Y": -0.69, "H": 0.45}, "Y's_neighbours_Å": "Si 1.50", "gap_at_Γ_eV": {"r²SCAN+rVV10": 3.85, "PBE0-D3(BJ)": 5.64}}, "atoms_about_M_at_the_top_Å": "Si(M) 0.00 0.00 0.00; H(Y) 0.08 0.48 1.59; N -1.38 1.07 -0.17; N -0.08 -1.62 0.74; N 0.10 -0.63 -1.68; H(H) 1.08 0.88 1.14; N(X) 1.51 1.06 0.05; N -2.36 -1.36 -0.55; Si -1.20 -1.75 -1.84; Si -1.76 -1.96 1.00; Si -1.46 2.31 1.03; Si 1.65 -0.99 -2.22; Si -2.86 0.28 -0.68; Si 1.18 2.81 0.01; N 2.86 -1.03 -0.80; Si 3.19 0.53 -0.12; N 0.15 2.94 1.36; H 0.82 0.37 3.43; N 0.19 3.40 -1.28; N -2.08 1.77 2.53; N 0.64 -0.61 3.65; Si -1.05 -0.88 3.89; N 3.88 1.46 -1.46; N 4.04 1.13 1.36; N 2.81 3.41 -0.03", "rates": {"25 °C": {"log10_prefactor_per_s": 11.9, "log10_rate_once_there_per_s": -30.8, "log10_rate_at_1_bar_per_s": -39.4, "its_range_over_the_methods": [-41.3, -36.9], "free_energy_of_reaction_eV": 2.61}, "400 °C": {"log10_prefactor_per_s": 12.0, "log10_rate_once_there_per_s": -7.0, "log10_rate_at_1_bar_per_s": -14.0, "its_range_over_the_methods": [-14.8, -12.8], "free_energy_of_reaction_eV": 3.12}, "900 °C": {"log10_prefactor_per_s": 11.8, "log10_rate_once_there_per_s": 1.0, "log10_rate_at_1_bar_per_s": -5.3, "its_range_over_the_methods": [-5.8, -4.7], "free_energy_of_reaction_eV": 3.83}}}}, {"cell": 2, "atoms_M_and_X": [23, 56], "chosen_for": "being typical", "outcome": "The path has one saddle. The barrier counts from another minimum of the molecule's, which lies 0.22 eV under the path's start. The products' lowest form is 0.65 eV under the path's own end.", "over_the_free_gas_and_the_bare_film_eV": {"before the top": {"r²SCAN+rVV10": 0.06, "r²SCAN": 0.18, "rev-vdW-DF2": 0.1, "PBE0-D3(BJ)": 0.0}, "top": {"r²SCAN+rVV10": 2.47, "r²SCAN": 2.57, "rev-vdW-DF2": 2.53, "PBE0-D3(BJ)": 2.34}, "products": {"r²SCAN+rVV10": 1.29, "r²SCAN": 1.36, "rev-vdW-DF2": 1.56, "PBE0-D3(BJ)": 0.96}}, "barrier_eV": {"r²SCAN+rVV10": 2.41, "r²SCAN": 2.39, "rev-vdW-DF2": 2.43, "PBE0-D3(BJ)": 2.34}, "r²SCAN+rVV10": {"zero-point_energies_to_add_eV": {"before the top": 0.11, "top": 0.14, "products": 0.29}, "top's_imaginary_wavenumber_with_the_rest_of_the_film_held_per_cm": 1128, "bare_film": {"M's_neighbours_Å": "N 1.72, N 1.76, N 1.76, N 1.80", "X's_neighbours_Å": "Si 1.78, Si 1.80, Si 1.82", "angles_at_X_from_M_degrees": [113, 140], "distances_Å": {"M–X": 1.8}, "Bader_charges": {"M": 3.08, "X": -2.3}, "gap_at_Γ_eV": {"r²SCAN+rVV10": 4.42, "PBE0-D3(BJ)": 6.19}}, "before the top": {"distances_Å": {"M–X": 1.8, "M–Y": 3.77, "Y–H": 0.75, "X–H": 5.14}, "Bader_charges": {"M": 3.08, "X": -2.3, "Y": 0.0, "H": -0.01}, "Y's_neighbours_Å": "H 0.75", "gap_at_Γ_eV": {"r²SCAN+rVV10": 4.43, "PBE0-D3(BJ)": 6.2}}, "top": {"distances_Å": {"M–X": 2.04, "M–Y": 1.7, "Y–H": 1.07, "X–H": 1.23}, "Bader_charges": {"M": 3.04, "X": -2.12, "Y": -0.55, "H": 0.37}, "gap_at_Γ_eV": {"r²SCAN+rVV10": 4.02, "PBE0-D3(BJ)": 5.73}}, "products": {"distances_Å": {"M–X": 2.95, "M–Y": 1.43, "Y–H": 2.53, "X–H": 1.02}, "Bader_charges": {"M": 2.98, "X": -1.99, "Y": -0.65, "H": 0.43}, "Y's_neighbours_Å": "Si 1.43", "gap_at_Γ_eV": {"r²SCAN+rVV10": 4.33, "PBE0-D3(BJ)": 6.07}}, "atoms_about_M_at_the_top_Å": "Si(M) 0.00 0.00 0.00; H(Y) -0.37 0.24 -1.64; N 0.43 -1.56 -0.55; N 1.40 1.03 -0.26; N 0.01 -0.43 1.77; H(H) -1.25 0.67 -1.20; N(X) -1.82 0.93 -0.14; H 1.00 -0.67 1.89; Si -0.77 -2.73 -0.34; Si 0.93 2.49 -1.10; Si 1.99 -2.17 -0.56; H -0.02 2.19 -2.19; Si -1.65 2.68 0.17; N 0.02 3.24 0.20; H -2.25 -0.28 -2.32; Si -3.56 0.50 -0.25; N -2.44 2.82 1.71; H -2.10 1.92 -3.26; N -2.35 3.47 -1.22; H 0.49 0.70 -4.40; N -4.28 0.54 1.33; N -4.15 1.55 -1.55", "rates": {"25 °C": {"log10_prefactor_per_s": 11.8, "log10_rate_once_there_per_s": -28.9, "log10_rate_at_1_bar_per_s": -36.6, "its_range_over_the_methods": [-38.3, -34.4], "free_energy_of_reaction_eV": 1.88}, "400 °C": {"log10_prefactor_per_s": 11.8, "log10_rate_once_there_per_s": -6.3, "log10_rate_at_1_bar_per_s": -12.7, "its_range_over_the_methods": [-13.5, -11.7], "free_energy_of_reaction_eV": 2.38}, "900 °C": {"log10_prefactor_per_s": 11.6, "log10_rate_once_there_per_s": 1.2, "log10_rate_at_1_bar_per_s": -4.6, "its_range_over_the_methods": [-5.0, -4.0], "free_energy_of_reaction_eV": 3.04}}}}, {"cell": 3, "atoms_M_and_X": [2, 60], "chosen_for": "a low top", "outcome": "The path has one saddle.", "over_the_free_gas_and_the_bare_film_eV": {"before the top": {"r²SCAN+rVV10": 0.28, "r²SCAN": 0.4, "rev-vdW-DF2": 0.32, "PBE0-D3(BJ)": 0.2}, "top": {"r²SCAN+rVV10": 1.29, "r²SCAN": 1.38, "rev-vdW-DF2": 1.42, "PBE0-D3(BJ)": 1.12}, "products": {"r²SCAN+rVV10": -0.64, "r²SCAN": -0.56, "rev-vdW-DF2": -0.33, "PBE0-D3(BJ)": -0.9}}, "barrier_eV": {"r²SCAN+rVV10": 1.01, "r²SCAN": 0.98, "rev-vdW-DF2": 1.1, "PBE0-D3(BJ)": 0.92}, "r²SCAN+rVV10": {"zero-point_energies_to_add_eV": {"before the top": 0.12, "top": 0.17, "products": 0.31}, "top's_imaginary_wavenumber_with_the_rest_of_the_film_held_per_cm": 320, "film_relaxed_lower_by_eV": 0.05, "bare_film": {"M's_neighbours_Å": "N 1.72, N 1.73, N 1.76, N 1.88", "X's_neighbours_Å": "Si 1.73, Si 1.77, Si 1.88", "angles_at_X_from_M_degrees": [119, 129], "distances_Å": {"M–X": 1.88}, "Bader_charges": {"M": 3.06, "X": -2.29}, "gap_at_Γ_eV": {"r²SCAN+rVV10": 4.04, "PBE0-D3(BJ)": 5.76}}, "before the top": {"distances_Å": {"M–X": 1.89, "M–Y": 3.24, "Y–H": 0.74, "X–H": 2.76}, "Bader_charges": {"M": 3.06, "X": -2.29, "Y": -0.04, "H": 0.01}, "Y's_neighbours_Å": "H 0.74", "gap_at_Γ_eV": {"r²SCAN+rVV10": 4.03, "PBE0-D3(BJ)": 5.75}}, "top": {"distances_Å": {"M–X": 2.64, "M–Y": 1.87, "Y–H": 0.81, "X–H": 1.81}, "Bader_charges": {"M": 3.04, "X": -2.19, "Y": -0.08, "H": -0.02}, "gap_at_Γ_eV": {"r²SCAN+rVV10": 3.75, "PBE0-D3(BJ)": 5.43}}, "products": {"distances_Å": {"M–X": 2.95, "M–Y": 1.46, "Y–H": 1.93, "X–H": 1.02}, "Bader_charges": {"M": 3.02, "X": -2.0, "Y": -0.68, "H": 0.44}, "Y's_neighbours_Å": "Si 1.46", "gap_at_Γ_eV": {"r²SCAN+rVV10": 4.14, "PBE0-D3(BJ)": 5.86}}, "atoms_about_M_at_the_top_Å": "Si(M) 0.00 0.00 0.00; N -1.62 0.42 0.00; N 0.55 -0.47 1.52; N 0.89 1.20 -0.82; H(H) -0.23 -1.26 -1.24; H(Y) -0.23 -0.63 -1.75; H 1.28 -1.19 1.45; H 1.69 1.60 -0.32; N(X) 0.07 -2.64 -0.11; Si -2.26 1.12 -1.39; Si -0.71 -1.09 2.60; N -1.05 1.56 2.28; Si -2.44 0.77 1.51; Si 0.25 2.01 -2.22; N -1.10 1.07 -2.65; H 2.75 -1.50 0.23; Si -0.75 -3.45 1.09; Si 0.55 -3.45 -1.47; N -0.52 -2.75 2.63; N 1.97 -2.62 -2.11; Si 2.19 -1.39 -3.32; N -2.52 -3.37 0.88; N 0.63 -1.25 -4.12; H -1.91 -1.57 -3.70; N -0.59 -3.46 -2.73; Si -0.75 -2.37 -4.02; N -0.14 -5.05 1.35; N 0.83 -5.13 -1.12", "rates": {"25 °C": {"log10_prefactor_per_s": 11.0, "log10_rate_once_there_per_s": -6.0, "log10_rate_at_1_bar_per_s": -17.0, "its_range_over_the_methods": [-19.3, -14.2], "free_energy_of_reaction_eV": -0.02}, "400 °C": {"log10_prefactor_per_s": 11.2, "log10_rate_once_there_per_s": 3.7, "log10_rate_at_1_bar_per_s": -3.9, "its_range_over_the_methods": [-4.9, -2.6], "free_energy_of_reaction_eV": 0.49}, "900 °C": {"log10_prefactor_per_s": 11.2, "log10_rate_once_there_per_s": 6.8, "log10_rate_at_1_bar_per_s": 0.6, "its_range_over_the_methods": [0.0, 1.3], "free_energy_of_reaction_eV": 1.18}}}}, {"cell": 3, "atoms_M_and_X": [41, 67], "chosen_for": "a low top", "outcome": "The path has one saddle. The products' lowest form is 0.63 eV under the path's own end. M and X stay bonded in the products.", "over_the_free_gas_and_the_bare_film_eV": {"before the top": {"r²SCAN+rVV10": 0.05, "r²SCAN": 0.17, "rev-vdW-DF2": 0.09, "PBE0-D3(BJ)": -0.02}, "top": {"r²SCAN+rVV10": 1.22, "r²SCAN": 1.33, "rev-vdW-DF2": 1.29, "PBE0-D3(BJ)": 1.1}, "products": {"r²SCAN+rVV10": -0.33, "r²SCAN": -0.23, "rev-vdW-DF2": -0.21, "PBE0-D3(BJ)": -0.56}}, "barrier_eV": {"r²SCAN+rVV10": 1.17, "r²SCAN": 1.16, "rev-vdW-DF2": 1.19, "PBE0-D3(BJ)": 1.11}, "r²SCAN+rVV10": {"zero-point_energies_to_add_eV": {"before the top": 0.12, "top": 0.13, "products": 0.3}, "top's_imaginary_wavenumber_with_the_rest_of_the_film_held_per_cm": 1228, "bare_film": {"M's_neighbours_Å": "N 1.73, N 1.75, N 1.77, N 1.78", "X's_neighbours_Å": "Si 1.73, Si 1.75, Si 1.75", "angles_at_X_from_M_degrees": [116, 133], "distances_Å": {"M–X": 1.75}, "Bader_charges": {"M": 3.05, "X": -2.28}, "gap_at_Γ_eV": {"r²SCAN+rVV10": 3.98, "PBE0-D3(BJ)": 5.71}}, "before the top": {"distances_Å": {"M–X": 1.75, "M–Y": 3.08, "Y–H": 0.75, "X–H": 3.04}, "Bader_charges": {"M": 3.04, "X": -2.28, "Y": -0.03, "H": 0.02}, "Y's_neighbours_Å": "H 0.75", "gap_at_Γ_eV": {"r²SCAN+rVV10": 3.99, "PBE0-D3(BJ)": 5.71}}, "top": {"distances_Å": {"M–X": 1.94, "M–Y": 1.65, "Y–H": 0.98, "X–H": 1.42}, "Bader_charges": {"M": 3.07, "X": -2.16, "Y": -0.46, "H": 0.3}, "other_bonds_changed": {"made": {"Si(M)–H(H)": 1}}, "gap_at_Γ_eV": {"r²SCAN+rVV10": 4.18, "PBE0-D3(BJ)": 5.9}}, "products": {"distances_Å": {"M–X": 2.16, "M–Y": 1.46, "Y–H": 3.23, "X–H": 1.02}, "Bader_charges": {"M": 2.96, "X": -2.03, "Y": -0.64, "H": 0.44}, "Y's_neighbours_Å": "Si 1.46", "gap_at_Γ_eV": {"r²SCAN+rVV10": 4.19, "PBE0-D3(BJ)": 5.92}}, "atoms_about_M_at_the_top_Å": "Si(M) 0.00 0.00 0.00; H(Y) 0.90 0.90 1.05; H(H) -0.02 1.18 1.24; N -0.27 0.88 -1.47; N -1.09 -1.38 0.29; N 1.47 -1.02 -0.26; N(X) -1.39 1.00 0.91; Si -2.19 -1.27 -1.01; H 1.79 2.05 -0.57; Si -0.04 -0.22 -2.81; Si -0.90 -2.27 1.69; N -1.01 -1.58 -2.31; Si 2.26 -1.69 1.19; Si -1.83 0.31 2.45; Si -1.99 2.59 0.69; N -0.50 1.05 3.31; N 3.14 -0.23 1.74; N -3.48 -0.04 -0.90; N -1.17 3.55 -0.56; H -0.05 0.57 4.09; N -1.73 3.20 2.25; N -3.70 2.59 0.45; Si -0.90 2.65 3.61; N -3.49 0.64 3.01", "rates": {"25 °C": {"log10_prefactor_per_s": 12.4, "log10_rate_once_there_per_s": -7.5, "log10_rate_at_1_bar_per_s": -15.2, "its_range_over_the_methods": [-17.1, -13.1], "free_energy_of_reaction_eV": 0.28}, "400 °C": {"log10_prefactor_per_s": 12.2, "log10_rate_once_there_per_s": 3.4, "log10_rate_at_1_bar_per_s": -3.1, "its_range_over_the_methods": [-4.0, -2.2], "free_energy_of_reaction_eV": 0.79}, "900 °C": {"log10_prefactor_per_s": 12.0, "log10_rate_once_there_per_s": 6.9, "log10_rate_at_1_bar_per_s": 1.0, "its_range_over_the_methods": [0.5, 1.5], "free_energy_of_reaction_eV": 1.48}}}}, {"cell": 3, "atoms_M_and_X": [41, 87], "chosen_for": "low products", "outcome": "The path has one saddle. The products' lowest form is 0.76 eV under the path's own end.", "over_the_free_gas_and_the_bare_film_eV": {"before the top": {"r²SCAN+rVV10": 0.05, "r²SCAN": 0.17, "rev-vdW-DF2": 0.09, "PBE0-D3(BJ)": -0.01}, "top": {"r²SCAN+rVV10": 1.27, "r²SCAN": 1.37, "rev-vdW-DF2": 1.35, "PBE0-D3(BJ)": 1.14}, "products": {"r²SCAN+rVV10": -0.69, "r²SCAN": -0.6, "rev-vdW-DF2": -0.53, "PBE0-D3(BJ)": -0.91}}, "barrier_eV": {"r²SCAN+rVV10": 1.22, "r²SCAN": 1.2, "rev-vdW-DF2": 1.26, "PBE0-D3(BJ)": 1.16}, "r²SCAN+rVV10": {"zero-point_energies_to_add_eV": {"before the top": 0.12, "top": 0.14, "products": 0.29}, "top's_imaginary_wavenumber_with_the_rest_of_the_film_held_per_cm": 1210, "bare_film": {"M's_neighbours_Å": "N 1.73, N 1.75, N 1.77, N 1.78", "X's_neighbours_Å": "Si 1.75, Si 1.78, Si 1.81", "angles_at_X_from_M_degrees": [124, 124], "distances_Å": {"M–X": 1.78}, "Bader_charges": {"M": 3.05, "X": -2.28}, "gap_at_Γ_eV": {"r²SCAN+rVV10": 3.98, "PBE0-D3(BJ)": 5.71}}, "before the top": {"distances_Å": {"M–X": 1.78, "M–Y": 3.57, "Y–H": 0.75, "X–H": 3.59}, "Bader_charges": {"M": 3.04, "X": -2.28, "Y": 0.02, "H": -0.03}, "Y's_neighbours_Å": "H 0.75", "gap_at_Γ_eV": {"r²SCAN+rVV10": 3.99, "PBE0-D3(BJ)": 5.71}}, "top": {"distances_Å": {"M–X": 2.02, "M–Y": 1.65, "Y–H": 0.98, "X–H": 1.43}, "Bader_charges": {"M": 3.06, "X": -2.14, "Y": -0.44, "H": 0.26}, "other_bonds_changed": {"made": {"Si(M)–H(H)": 1}}, "gap_at_Γ_eV": {"r²SCAN+rVV10": 4.17, "PBE0-D3(BJ)": 5.89}}, "products": {"distances_Å": {"M–X": 2.52, "M–Y": 1.46, "Y–H": 3.16, "X–H": 1.03}, "Bader_charges": {"M": 2.96, "X": -1.96, "Y": -0.65, "H": 0.42}, "Y's_neighbours_Å": "Si 1.46", "gap_at_Γ_eV": {"r²SCAN+rVV10": 4.17, "PBE0-D3(BJ)": 5.9}}, "atoms_about_M_at_the_top_Å": "Si(M) 0.00 0.00 0.00; H(Y) 1.10 0.87 0.88; H(H) 1.64 0.20 0.42; N -0.10 0.77 -1.54; N -1.31 0.83 0.81; N -0.90 -1.52 0.21; N(X) 1.70 -1.05 -0.26; Si -2.00 -1.42 -1.09; H 2.06 1.83 -0.77; Si 0.15 -0.34 -2.86; Si -1.62 0.18 2.38; Si -0.69 -2.41 1.62; Si 2.48 -1.84 1.15; Si 2.64 -1.08 -1.71; N -0.27 0.91 3.20; N 1.06 -2.60 1.87; N 1.87 -0.49 -3.17; N 3.36 -0.37 1.69; N 3.96 -0.04 -1.27; Si 4.33 0.43 0.43; N 3.02 -2.74 -2.07", "rates": {"25 °C": {"log10_prefactor_per_s": 12.2, "log10_rate_once_there_per_s": -8.5, "log10_rate_at_1_bar_per_s": -16.2, "its_range_over_the_methods": [-18.0, -14.1], "free_energy_of_reaction_eV": -0.1}, "400 °C": {"log10_prefactor_per_s": 12.1, "log10_rate_once_there_per_s": 2.9, "log10_rate_at_1_bar_per_s": -3.6, "its_range_over_the_methods": [-4.4, -2.7], "free_energy_of_reaction_eV": 0.41}, "900 °C": {"log10_prefactor_per_s": 11.9, "log10_rate_once_there_per_s": 6.6, "log10_rate_at_1_bar_per_s": 0.7, "its_range_over_the_methods": [0.2, 1.2], "free_energy_of_reaction_eV": 1.09}}}}], "run_times": ["r²SCAN+rVV10 relaxation of the film alone, in VASP, 3 runs (132 atoms): 137 to 197 s each on 16 vCPUs (AMD EPYC, Intel Xeon).", "a search for the reaction's paths with the learned potential PET-MAD and D3(BJ), 3 runs (134 atoms): 1,634 to 2,636 s each on 32 vCPUs (AMD EPYC, Intel Xeon).", "r²SCAN+rVV10 search for the saddle and its two sides, in VASP, with the learned potential PET-MAD choosing the steps, 6 runs (134 atoms): 1,280 to 2,238 s each on 16 vCPUs (AMD EPYC, Intel Xeon).", "r²SCAN+rVV10 relaxation of the products, in VASP, with the learned potential PET-MAD choosing the steps, 6 runs (134 atoms): 140 to 318 s each on 16 vCPUs (AMD EPYC, Intel Xeon).", "single points in r²SCAN+rVV10, then rev-vdW-DF2, then r²SCAN, then PBE0-D3(BJ), in VASP, 23 runs (2 to 134 atoms): 162 to 2,197 s each on 16 vCPUs (AMD EPYC, Intel Xeon).", "r²SCAN+rVV10 vibrations of the reacting atoms, by finite differences, in VASP, 24 runs (132 to 134 atoms): 434 to 1,425 s each on 16 vCPUs (AMD EPYC, Intel Xeon).", "r²SCAN+rVV10 single points with no spin, opposed spins and as a triplet, in VASP, 12 runs (134 atoms): 405 to 963 s each on 16 vCPUs (AMD EPYC, Intel Xeon).", "r²SCAN+rVV10 relaxation of the film once the gas is taken out, in VASP, with the learned potential PET-MAD choosing the steps, 6 runs (132 atoms): 140 to 253 s each on 16 vCPUs (AMD EPYC).", "r²SCAN+rVV10 relaxation and vibrations of the free gas, in VASP (2 atoms): 198 s on 16 vCPUs (AMD EPYC)."]}